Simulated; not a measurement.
{"formula": "C9H11CdClN6O", "space_group": "P-1", "property": "effective masses", "method": {"name": "r²SCAN+rVV10 without spin–orbit coupling or phonons, as the bare bands' conductivity masses, averaged over each edge's carriers at 300 K", "program": "The DFT code and BoltzTraP2 26.3.1"}, "notes": ["A carrier's mass is the harmonic mean over directions.", "The distance to the next band is the least at one k-point, among the states within 0.1 eV of the edge.", "A density-of-states mass gives the effective density of states at 300 K, and can lie under the conductivity mass where a band isn't parabolic.", "Values are capped at 50 mₑ. A heavier mass is only rough, and the interpolation's noise can make it far too light.", "Coordinates of k are in the reciprocal axes of the conventional cell.", "The remaining notes are on the crystal's structure and ground state.", "The gap in r²SCAN+rVV10 is typically 20 to 30% too narrow, by our tests."], "caution": "Some of these results are doubtful; see the notes after them.", "structure": {"cell": {"a": 6.915, "b": 9.664, "c": 9.829, "alpha": 78.5, "beta": 85.41, "gamma": 76.49}, "sites": [["Cd", "2i", 0.2348, 0.0188, 0.1459], ["C", "2i", 0.0423, 0.5183, 0.7399], ["C", "2i", 0.1254, 0.3212, 0.9367], ["C", "2i", 0.1263, 0.1441, 0.4455], ["C", "2i", 0.1507, 0.2102, 0.554], ["C", "2i", 0.2926, 0.5198, 0.906], ["C", "2i", 0.3316, 0.2457, 0.5635], ["C", "2i", 0.4002, 0.8948, 0.7434], ["C", "2i", 0.4449, 0.1467, 0.3593], ["C", "2i", 0.4812, 0.2139, 0.4644], ["O", "2i", 0.2088, 0.2606, 0.0474], ["N", "2i", 0.1225, 0.9371, 0.8502], ["N", "2i", 0.1532, 0.4468, 0.8634], ["N", "2i", 0.2133, 0.8793, 0.7442], ["N", "2i", 0.2489, 0.9863, 0.9114], ["N", "2i", 0.2692, 0.1125, 0.3495], ["N", "2i", 0.425, 0.9604, 0.8463], ["H", "2i", -0.0137, 0.1177, 0.4317], ["H", "2i", 0.0192, 0.2754, 0.8921], ["H", "2i", 0.0465, 0.3768, 0.2435], ["H", "2i", 0.0562, 0.5478, 0.2803], ["H", "2i", 0.0286, 0.231, 0.6291], ["H", "2i", 0.1446, 0.5356, 0.6506], ["H", "2i", 0.2184, 0.6307, 0.914], ["H", "2i", 0.3497, 0.4603, 1.0057], ["H", "2i", 0.3608, 0.2941, 0.648], ["H", "2i", 0.3746, 0.762, 0.5303], ["H", "2i", 0.4158, 0.5219, 0.8291], ["Cl", "2i", 0.2952, 0.7502, 0.2266]], "relaxed_in": "r²SCAN+rVV10", "starting_structure": "a measured one from the Crystallography Open Database"}, "values": {"electron_mass_mₑ": "over 50", "electron_masses_by_direction_mₑ": {"at 11° from [1−1−1]": 41, "at 19° from [01−1]": "over 50", "at 20° from a": "over 50"}, "electron_density_of_states_mass_mₑ": 20, "effective_density_of_conduction_states_at_300_K_per_cm3": 2.2e+21, "conduction_bottom_at": "near k = (0.47, −0.17, 0.25)", "distance_to_the_next_conduction_band_eV": 0.0, "hole_mass_mₑ": 30, "hole_masses_by_direction_mₑ": {"at 10° from the normal to the ab plane": 16, "at 17° from a": 43, "at 14° from the normal to the ac plane": "over 50"}, "hole_density_of_states_mass_mₑ": 9.8, "effective_density_of_valence_states_at_300_K_per_cm3": 7.7e+20, "valence_top_at": "Γ", "distance_to_the_next_valence_band_eV": 0.09}, "ground_state": {"method": "r²SCAN+rVV10", "program": "dft", "energy_above_hull_meV_per_atom": 215, "magnetic_order": "none"}, "notes_on_the_results": {"notes": ["Electrons, whose edge lies at a point near k = (0.47, −0.17, 0.25): 41.1 mₑ at 11° from [1−1−1], 77 at 19° from [01−1] and 150 at 20° from a, with a harmonic mean of 68. Their density-of-states mass, with all bands and valleys, is 19.6 mₑ. At the edge's own wavevector, the next band lies 0.07 eV higher. Among the states within 0.1 eV of the edge, that vertical distance falls to zero.", "Holes, whose edge lies at Γ: 15.6 mₑ at 10° from the normal to the ab plane, 42.8 at 17° from a and 84 at 14° from the normal to the ac plane, with a harmonic mean of 30.2. Their density-of-states mass, with all bands and valleys, is 9.83 mₑ. At the edge's own wavevector, the next band lies 0.22 eV lower. Among the states within 0.1 eV of the edge, that vertical distance falls to about 0.09 eV.", "The remaining notes are on the crystal's structure and ground state.", "Its volume ends 6% smaller than in the measured structure from which it began. The calculation leaves out thermal and zero-point expansion."], "on_the_method": {"known_error": "We have no test on bands as narrow as its electrons' and holes', whose masses depend strongly on the functional, and whose real carriers often hop as small polarons."}}, "run_times": {"this_property": ["r²SCAN+rVV10 single point with band energies, 5 runs (58 atoms, 18 k-points): from 12 s (bands at 1 k-point) to 91 s (bands at 320 k-points) on 16 vCPUs (AMD EPYC), summing to 4.0 min.", "BoltzTraP2, band interpolation and Boltzmann transport (58 atoms, 11 bands, 103 irreducible k-points): 3 s on 4 vCPUs (AMD EPYC).", "Together these used 64 vCPU-minutes."]}}